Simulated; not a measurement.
{"formula": "HfZrCoIr", "space_group": "F-43m", "property": "Mössbauer parameters", "of": {"nucleus": "193Ir"}, "method": {"name": "r²SCAN", "program": "dft", "known_error": "In our tests its isomer shifts missed 7 measured ones by 0.12 mm/s on average, of a range of 2.5, but none was in an alloy."}, "notes": ["The parameters are for atoms at rest. They are calculated with harder PAW data than usual. Velocities are for the γ ray of 73 keV.", "The hyperfine field rests on the calculated magnetic order, leaves out its orbital and dipolar parts, which can be as large, and isn't given as a value. It has hardly been tested at this nucleus, and may be several times off.", "The isomer shift is against Ir metal, from the density at the nucleus by a straight line that is fitted to the measured shifts of 7 sites. So few sites make the known error itself unsure, and five of them are complex ions, which we calculated in salts of our own choice.", "The values leave out spin–orbit coupling.", "The remaining notes are on the crystal's structure and ground state.", "r²SCAN puts the magnetic metals Cr, Fe and Co too low in energy beside many of their compounds, so one that has been made can seem unstable, most of all where that element is among its competing phases.", "r²SCAN can give a metal moments that are too large, or that the real one lacks, and can choose the wrong order."], "caution": "The crystal's structure or ground state is in some doubt; see the notes after the results.", "values": {"sites": {"Ir": {"isomer_shift_mm_per_s": 1.99, "quadrupole_splitting_mm_per_s": 0, "contact_hyperfine_field_T": null}}}, "structure": {"cell": {"a": 6.49}, "sites": [["Hf", "4a", 0, 0, 0], ["Zr", "4b", 0.5, 0.5, 0.5], ["Co", "4c", 0.25, 0.25, 0.25], ["Ir", "4d", 0.75, 0.75, 0.75]], "relaxed_in": "r²SCAN", "starting_structure": "a calculated one from the Alexandria database"}, "ground_state": {"method": "r²SCAN", "program": "dft", "energy_above_hull_meV_per_atom": 7, "magnetic_order": "ferromagnetic", "kind_of_order_is_decided_in_this_method": false}, "notes_on_the_results": {"notes": ["At Ir the calculation gives a contact hyperfine field of +117.1 T, counted as positive along the crystal's net spin moment.", "By Löwdin's projections, Ir's d orbitals hold 7.92 electrons. These counts move charge from anions to cations, so they compare only between sites with like neighbours, and to about 0.03 electron.", "The remaining notes are on the crystal's structure and ground state.", "The magnetic order is undecided, since the lowest states are too close to rank with confidence."]}, "run_times": {"this_property": ["r²SCAN single point with electric field gradients (4 atoms, 24×24×24 k-mesh, spin-polarised, 800 eV cutoff): 1.9 min on 16 vCPUs (AMD EPYC).", "r²SCAN single point with electric field gradients (4 atoms, 18×18×18 k-mesh, spin-polarised, 800 eV cutoff): 3.1 min on 4 vCPUs (AMD EPYC).", "r²SCAN single point (4 atoms, 3,456 k-points, spin-polarised): 72 s on 4 vCPUs (AMD EPYC).", "Together these used 47 vCPU-minutes."]}}